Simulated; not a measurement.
{"formula": "CuMg2AlSe4", "space_group": "I-42m", "property": "point defect", "of": {"defect": "Er on Cu's site"}, "method": {"name": "r²SCAN supercell at one k-point, searched from several starting structures in PBEsol, corrected for its size, and set against HSE06's band edges, with the 4f electrons of Er held in the core, as many as Er³⁺ has", "program": "VASP 6.6.1, with our DFT code for the band edges and the permittivity, and pydefect 0.10.1 for the correction", "known_error": "This sort of defect wasn't checked systematically, but donors' levels deeper than 0.1 eV were 0.4 eV from measured ones on average, and anion vacancies' 0.6 eV; any level at which the 4f shell of Er gains or loses an electron is missing, and so is any charge that needs one; formation energies were 0.5 eV off for Schottky and Frenkel pairs, nearly all in halides, and a like calculation of neutral oxygen vacancies was 0.8 eV off."}, "notes": ["Charges from +2 to −4 were calculated, in a supercell of 48 atoms whose images lie 10.8 Å apart. There, at one mean-value k-point, away from Γ, VASP relaxed 25 defect structures with PBEsol, and then, with r²SCAN, the best at each charge that the defect held. A relaxation stops, often at its first step in the second functional, once it is predicted to gain under 4 meV more in the first or 8 meV in the second, and that gain is counted. One that runs out of steps may have up to 50 meV left. The size correction (after Kumagai and Oba) uses a static permittivity of 7.5 to 7.7 by axis.", "The remaining notes are on the crystal's structure and ground state.", "r²SCAN puts Cu's and Ag's filled d levels too high, so such a compound's gap is typically 0.6 to 1.1 eV too narrow, and can close."], "caution": "Some of these results are doubtful; see the notes after them.", "values": {"host_band_gap_eV": 2.72, "stable_charges": [2, 1, 0], "transition_levels": [{"charges": "+2/+1", "above_valence_band_eV": 1.77, "below_conduction_band_eV": 0.94, "kind": "electron localised at the defect"}, {"charges": "+1/0", "above_valence_band_eV": null, "below_conduction_band_eV": null}], "formation_energy_with_fermi_level_at_valence_band_top_eV": {"+2": -0.12, "+1": 1.65, "0": 4.17, "-1": 7.11, "-2": 9.91}, "formation_energy_with_fermi_level_in_mid_gap_eV": 2.59, "growth_for_these_energies": {"favours_the_defect": "most", "chemical_potentials_from_elements_at_0_K_eV": {"Er": -4.29, "Cu": 0.0}, "in_equilibrium_with": ["the phases into which the crystal would decompose, in its place", "elemental Cu", "solid MgSe from the Materials Project", "solid CuAlSe₂ from the Materials Project", "solid MgAl₂Se₄ (structure by analogy)", "solid Er₂MgSe₄ from the Materials Project"]}, "unpaired_electrons_outside_4f_shells": {"+2": 0, "+1": 1, "0": 0}, "capture_of_a_carrier": {"charge_before": 1, "captures": "hole", "zero_phonon_line_eV": 1.77, "relaxation_energy_eV": 0.25, "mean_phonon_energy_meV": 34, "huang_rhys_factor": 7.4, "classical_barrier_to_nonradiative_capture_eV": 2.36, "emission_peak_if_radiative_eV": 1.53, "emission_width_at_300_K_eV": 0.28}}, "structure": {"cell": {"a": 5.767, "c": 11.493}, "sites": [["Cu", "2a", 0, 0, 0], ["Mg", "4d", 0, 0.5, 0.25], ["Al", "2b", 0, 0, 0.5], ["Se", "8i", 0.2457, 0.2457, 0.3844]], "relaxed_in": "r²SCAN", "starting_structure": "a calculated one from the Alexandria database"}, "ground_state": {"method": "r²SCAN", "program": "our DFT code", "energy_above_hull_meV_per_atom": 18, "magnetic_order": "none"}, "notes_on_the_results": {"notes": ["Aligned by the mean electrostatic potential, HSE06's valence-band top lies 0.74 eV below r²SCAN's, and its conduction-band bottom 0.04 eV above r²SCAN's, whose gap is 1.94 eV with the supercell's settings. Unless it is said below, a deep level stays put while those edges move, so its depth changes by that edge's shift.", "At the level (+2/+1) the electron is localised on a single Er (one with 4 Se neighbours). Its energy is taken from the orbital that it fills, in the distorted cell with that orbital empty, since r²SCAN would spread it out, and moves with the conduction-band bottom from r²SCAN to HSE06. The level (+1/0) isn't settled, since if the localised electron comes out too deep, it comes out too near the conduction band. The crossing (+2/0) doesn't depend on that, and lies 2.15 eV above the valence-band top. No negative state was found to be stable in the gap (though the crossing (0/−1) lies only 0.22 eV inside the conduction band).", "At a charge of +2, it has 4 Se at 2.70 Å, where Cu had 4 Se at 2.46 Å. At a charge of 0, it has 4 Se at 2.61 to 2.89 Å and 1 Al at 3.09 Å, where Cu had 4 Se at 2.46 Å, and lies 0.5 Å off the site, and one Al atom has moved 0.7 Å towards the defect's site. At a charge of +1 the defect has the localised electron. 75% of its orbital is on one Er. The Er's 4 bonds to Se, of 2.70 Å, lengthen by 0.03 Å.", "At a charge of −2 it or the atoms near it can rearrange, but the best such structure that was found misses being stable by 0.31 eV where it comes nearest: it has 4 Se at 2.68 to 2.89 Å and 2 Al at 3.06 to 3.19 Å, where Cu had 4 Se at 2.46 Å, and lies 0.6 Å off the site, and one Al atom has moved 1.1 Å towards the defect's site.", "These energies put the crystal 18 meV per atom above its competing phases of other formulas, which is within the functional's error, so it is taken as level with them, which narrows the chemical potentials' range or fixes them.", "At a charge of +1 the defect can capture a hole from the valence-band top, which frees 1.77 eV. The atoms then move, by 2.2 amu^½ Å in mass-weighted distance, and give 0.25 eV to phonons, so the emission peaks at 1.53 eV. Of that relaxation, 0.12 eV is the correction for the cell's size, mostly for the ions' polarisation beyond it. The motion and its forces are only those within the cell. By the forces that set off that motion, the phonons' mean energy is 34 meV, and so the Huang–Rhys factor is 7.4. That makes the band 0.21 eV wide at half its height in the cold, and 0.28 eV at 300 K. The two states' parabolas cross 2.4 eV up, which is the classical barrier to capture without light. Any error in HSE06's gap passes into these energies. Stiff modes rule the phonons' mean energy, so the Huang–Rhys factor is a lower bound. This isn't the light of a transition within Er's own d or f shells, which wasn't calculated. In our tests in GaN, this method's emission peaks were 0.15 to 0.9 eV too low.", "At a charge of −4 at least one starting structure didn't settle, or rearranged the whole cell, and is left out. The 4f electrons of Er are held in the core, so any band edge, level or trapping that they would bring is left out.", "These numbers aren't settled, and are only for information. Counted from the valence-band top, the runs put the level (+1/0) at 2.52 eV.", "With the Fermi level at the valence-band top, the formation energy is 13.73 eV at a charge of −3 and 17.07 eV at −4. By these runs those charges are never stable, and in a larger cell the defect may not keep them.", "With the Fermi level less than 0.06 eV above the valence-band top its energy is below zero, so it would form until it had pushed the Fermi level back.", "Only the nearest neighbours are listed, so longer bonds may be left out. HSE06 often makes so wide a gap too narrow, by a few tenths of an eV or, in the widest, by over 2 eV, so levels may lie further from one edge or both than is given, and one just inside the true gap may be missed. The edges' error also passes into the formation energies of charged states, and of those with a shallow or localised carrier."]}, "run_times": {"this_property": ["Our DFT code, r²SCAN single point (8 atoms, 75 k-points): 10 s on 4 vCPUs (AMD EPYC).", "Our DFT code, HSE06 single point with band energies (8 atoms, 75 k-points, bands at 2 k-points): 40 s on 16 vCPUs (AMD EPYC).", "Our DFT code, r²SCAN single point with band energies (8 atoms, 5×5×5 k-mesh, bands at 4 k-points): 11 s on 4 vCPUs (AMD EPYC).", "Our DFT code, r²SCAN DFPT Γ-point phonons, permittivity and Born charges with their ground state (8 atoms, 75 k-points, further k-points of its own for the field's response): 34 s on 16 vCPUs (AMD EPYC).", "pydefect, finite-size charge corrections, 32 runs: 2 to 4 s each on 4 vCPUs (AMD EPYC), summing to 88 s.", "Its runs, timed or not, include those on the perfect crystal, and any on an element, but not those behind its hull of competing phases."]}}